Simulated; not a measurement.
{"formula": "CdGeO3", "space_group": "R-3", "property": "phonon spectrum", "method": {"name": "harmonic phonons by finite displacements in r²SCAN", "program": "The DFT code for the forces and phonopy 4.13 for the interpolation, with our own scripts for the force constants and sums", "known_error": "In our tests of r²SCAN on insulators without moments, the highest optical frequency at Γ, without any longitudinal shift, was typically 1.3% from the measured one (91 crystals) and the entropy at 298 K 1.2% (62), with nine in ten within about 6 and 4%, but one soft polar mode was 30% too low."}, "notes": ["The force constants are from frozen waves at 4 distinct wavevectors, on a superlattice that is at least 10 Å across.", "The LO–TO splitting is from Born charges and ε∞ found by perturbation theory with r²SCAN.", "The sums over the modes are given whether or not the crystal survives to each temperature, and leave out anharmonicity and thermal expansion.", "An instability between the calculated wavevectors could be missed, as could a weak one to a uniform strain.", "The Debye temperature is that of a Debye spectrum with the same mean frequency, and can lie far from the usual one, which rests on the sound waves.", "The dispersion's lines are in the reciprocal axes of the conventional cell, and run from Γ up to the wave that doubles the primitive cell. A point with * is interpolated, which is least sure for the lowest branches, and can make a real mode imaginary. At ζ = 0 the longitudinal modes have their shift for that direction.", "Wavevectors q are in the reciprocal axes of the conventional cell.", "The remaining notes are on the crystal's structure and ground state.", "The measured crystal that matches it was made under high pressure, and may be only metastable at normal pressure.", "A real form can lie above another if it is made at high pressure or temperature. DFT can also misrank two forms, as r²SCAN puts rutile above anatase, and hcp Co above bcc.", "The gap of an oxide of Zn, Cd, In or tetravalent Sn in r²SCAN is often half the real one."], "caution": "The crystal's structure or ground state is in some doubt; see the notes after the results.", "values": {"has_imaginary_modes": false, "highest_frequency_cm-1": 709, "optical_frequencies_at_gamma_cm-1": [114, 144, 144, 162, 167, 167, 209, 277, 277, 325, 325, 336, 336, 378, 400, 429, 429, 454, 454, 516, 544, 544, 588, 645, 692, 692, 704], "frequencies_at_zone_boundary_cm-1": {"q = (0, 0, 3/2)": [68, 68, 97, 102, 102, 168, 171, 181, 181, 207, 279, 279, 326, 326, 338, 338, 386, 394, 437, 437, 443, 443, 561, 561, 589, 635, 687, 687, 690, 704], "q = (1/2, 0, 1/2)": [71, 84, 93, 100, 135, 138, 156, 184, 196, 243, 271, 295, 301, 330, 338, 343, 369, 396, 440, 459, 480, 499, 531, 565, 574, 602, 665, 697, 698, 700], "q = (0, 1/2, 1)": [89, 89, 98, 102, 117, 134, 141, 188, 206, 237, 280, 285, 309, 330, 341, 345, 366, 384, 432, 460, 508, 515, 538, 570, 585, 610, 623, 694, 696, 707]}, "dispersion_cm-1": {"(ζ, 0, 0)": {"ζ = 0": [0, 0, 0, 114, 144, 144, 162, 167, 175, 209, 277, 277, 325, 336, 336, 354, 378, 400, 429, 429, 454, 516, 541, 544, 588, 645, 665, 692, 692, 704], "ζ = 3/4*": [62, 88, 91, 111, 129, 147, 152, 172, 197, 212, 277, 288, 320, 329, 347, 352, 368, 380, 439, 443, 479, 500, 537, 561, 594, 602, 655, 692, 701, 706], "ζ = 3/2": [89, 89, 98, 102, 117, 134, 141, 188, 206, 237, 280, 285, 309, 330, 341, 345, 366, 384, 432, 460, 508, 515, 538, 570, 585, 610, 623, 694, 696, 707]}, "(ζ, ζ, 0)": {"ζ = 0": [0, 0, 0, 114, 144, 144, 162, 167, 175, 209, 277, 277, 325, 336, 336, 354, 378, 400, 429, 429, 454, 516, 541, 544, 588, 645, 665, 692, 692, 704], "ζ = 1/3*": [74, 93, 98, 110, 117, 142, 168, 175, 181, 266, 270, 278, 315, 319, 341, 354, 362, 396, 424, 480, 482, 503, 544, 552, 585, 614, 637, 693, 699, 706], "ζ = 1/2": [89, 89, 98, 102, 117, 134, 141, 188, 206, 237, 280, 285, 309, 330, 341, 345, 366, 384, 432, 460, 508, 515, 538, 570, 585, 610, 623, 694, 696, 707]}, "(0, 0, ζ)": {"ζ = 0": [0, 0, 0, 114, 144, 144, 167, 167, 209, 224, 277, 277, 325, 325, 336, 336, 378, 406, 429, 429, 454, 454, 544, 544, 588, 634, 688, 692, 692, 704], "ζ = 3/4*": [40, 40, 97, 107, 126, 126, 175, 175, 206, 211, 277, 277, 325, 325, 338, 338, 382, 401, 431, 431, 452, 452, 552, 552, 589, 634, 689, 690, 690, 704], "ζ = 3/2": [68, 68, 97, 102, 102, 168, 171, 181, 181, 207, 279, 279, 326, 326, 338, 338, 386, 394, 437, 437, 443, 443, 561, 561, 589, 635, 687, 687, 690, 704]}}, "density_of_states": {"bin_width_cm-1": 40, "percent_of_modes": [0, 4, 10, 8, 6, 4, 3, 7, 11, 6, 3, 4, 6, 4, 6, 4, 2, 10]}, "mean_frequency_cm-1": 365, "mean_frequency_by_element_cm-1": {"Cd": 133, "Ge": 276, "O": 472}, "debye_temperature_of_the_mean_frequency_K": 700, "widest_gap_cm-1": 16, "branch_groups": [{"branches": 18, "range_cm-1": [0, 406], "kinetic_energy_percent": {"O": 38, "Cd": 33, "Ge": 29}}, {"branches": 12, "range_cm-1": [422, 709], "kinetic_energy_percent": {"O": 93}}], "zero_point_energy_meV_per_atom": 67.8, "vibrational_free_energy_meV_per_atom": {"50 K": 68, "100 K": 66, "200 K": 57, "298 K": 40, "600 K": -45, "1000 K": -214}, "vibrational_entropy_J_per_K_mol_atoms": {"50 K": 1.4, "100 K": 5.0, "200 K": 12.6, "298 K": 19.4, "600 K": 34.2, "1000 K": 46.4}, "isochoric_heat_capacity_J_per_K_mol_atoms": {"50 K": 3.1, "100 K": 7.6, "200 K": 14.8, "298 K": 18.8, "600 K": 23.0, "1000 K": 24.2}, "isochoric_specific_heat_at_298_K_J_per_g_K": 0.404, "mean_on_site_force_constant_N_per_m": {"Cd": 151, "Ge": 403, "O": 235}, "rms_displacement_along_one_axis_at_298_K_Å": {"Cd": 0.079, "Ge": 0.062, "O": 0.077}, "rms_displacement_along_one_axis_at_0_K_Å": {"Cd": 0.037, "Ge": 0.034, "O": 0.053}, "rms_displacement_by_axis_at_298_K_Å": {"Cd": {"c": 0.082, "perpendicular to c": 0.078}, "Ge": {"c": 0.069, "perpendicular to c": 0.059}, "O": {"c": 0.081, "perpendicular to c": 0.074}}}, "structure": {"cell": {"a": 5.111, "c": 15.016}, "sites": [["Cd", "6c", 0, 0, 0.1336], ["Ge", "6c", 0, 0, 0.3405], ["O", "18f", 0.0103, 0.3933, 0.929]], "relaxed_in": "r²SCAN", "starting_structure": "a measured one from the Crystallography Open Database"}, "ground_state": {"method": "r²SCAN", "program": "dft", "energy_above_hull_meV_per_atom": 12, "magnetic_order": "none"}, "notes_on_the_results": {"notes": ["The optical frequencies at Γ are without the shift of the longitudinal modes, which takes none above the highest.", "The zone's boundary is listed only where a wave doubles the cell. The softest mode there has 45% of its kinetic energy on Ge, 30% on Cd and 25% on O, and moves the atoms mostly perpendicular to c. Ge moves furthest.", "The remaining notes are on the crystal's structure and ground state.", "Another structure of this formula, one from the Materials Project in space group I4_1/a, lies 7 meV per atom below the crystal."]}, "run_times": {"this_property": ["r²SCAN single point, 11 runs (10 atoms, 200 k-points): 10 to 24 s each on 4 vCPUs (AMD EPYC), summing to 3.7 min.", "r²SCAN single point, 37 runs (20 atoms, 100 k-points): 10 to 17 s each on 16 vCPUs (AMD EPYC), summing to 8.1 min.", "r²SCAN DFPT permittivity and Born charges with their ground state (10 atoms, 162 k-points, further k-points of its own for the field's response): 26 s on 16 vCPUs (Intel Xeon).", "phonopy, phonon spectrum and thermal properties from given force constants (10 atoms): 7 s on 4 vCPUs (AMD EPYC).", "phonopy, phonon density of states from given force constants (10 atoms): 4 s on 4 vCPUs (AMD EPYC).", "phonopy, phonon dispersion from given force constants (10 atoms): 2 s on 4 vCPUs (AMD EPYC).", "Together these used 2.5 vCPU-hours."]}}